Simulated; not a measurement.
{"formula": "Tl2U2HfTe6", "space_group": "C2/m", "property": "band gap", "method": {"name": "HSE06, without phonons or spin–orbit coupling", "program": "dft", "known_error": "We have no test on such magnets, and in our tests on four magnetic dioxides of actinides HSE06 missed the measured gap by 0.3 eV on average."}, "notes": ["The least direct gap is taken within one spin.", "Spin–orbit coupling, which is left out, may narrow or close this gap.", "In our tests on 202 insulators with thallium, it took 0.15 eV off the gap in the median, and up to 1.0.", "HSE06's band edges were sought on its k-mesh, at points where the ground state's bands lie at or near their edges, and where its own levels pointed to a narrower gap. So a place that symmetry doesn't fix is usually taken from those bands, and is only rough.", "HSE06 with spin–orbit coupling isn't set up here for magnets.", "Coordinates of k are in the reciprocal axes of the conventional cell.", "The remaining notes are on the crystal's structure and ground state.", "A partly filled 5f shell has several states in r²SCAN, and a calculation can end in one that is up to 0.1 eV per atom above the lowest, with another gap and another ranking of the magnetic orders. In our tests, r²SCAN's volumes for metals with moments on uranium ran from 4% too small to 7% too large.", "DFT can miss strong correlation in the 5f bands of uranium, so the real states at the Fermi level may be quite different.", "r²SCAN+rVV10 can give a metal moments that are too large, or that the real one lacks, and can choose the wrong order."], "caution": "The crystal's structure or ground state is in some doubt; see the notes after the results.", "structure": {"cell": {"a": 7.542, "b": 13.015, "c": 8.495, "beta": 108.09}, "sites": [["Tl", "4g", 0, 0.1732, 0], ["U", "4h", 0, 0.3317, 0.5], ["Hf", "2c", 0, 0, 0.5], ["Te", "4i", 0.2364, 0, 0.2834], ["Te", "8j", 0.2341, 0.1536, 0.7178]], "relaxed_in": "r²SCAN+rVV10", "starting_structure": "a calculated one from the Alexandria database"}, "values": {"band_gap_eV": 0.5, "gap_type": "indirect", "valence_top_at": "zone-boundary point k = (0, 0, 0.5)", "conduction_bottom_at": "near k = (0.67, 0, −0.43)", "least_direct_gap_eV": 0.86, "least_direct_gap_at": "near k = (0.68, 0, −0.4)", "band_gap_with_spin_orbit_eV": null}, "ground_state": {"method": "r²SCAN+rVV10", "program": "dft", "energy_above_hull_meV_per_atom": 38, "band_gap_eV": 0.0, "band_gap_with_spin_orbit_eV": 0.0, "magnetic_order": "ferromagnetic", "kind_of_order_is_decided_in_this_method": false}, "notes_on_the_results": {"notes": ["Both edges belong to the majority spin.", "The structure was relaxed as a metal's, since r²SCAN+rVV10 leaves it no gap.", "The remaining notes are on the crystal's structure and ground state.", "The ground state's moments on uranium are the spins alone, without the orbital moments that spin–orbit coupling brings. The real moments on uranium, and their order, may be quite different, and in many such metals they vanish.", "The magnetic order is undecided, since an order that lay near or below parallel spins in rougher runs has no final run on this structure.", "The gap depends on the magnetic order: on the k-points of the final runs in r²SCAN+rVV10, an order with opposed spins at +13.3 meV per U has a gap of about 0.4 eV, where the given order has none.", "The ground state's bands, in r²SCAN+rVV10, touch or overlap only slightly, and that functional can close a real gap.", "Spin–orbit coupling takes the ground state's density of states at the Fermi level from 0.04 to 0.12 per eV per atom."]}, "run_times": {"this_property": ["HSE06 single point with band energies, 5 runs (11 atoms, 48 k-points, spin-polarised): from 44 min (bands at 7 k-points) to 1.8 h (bands at 14 k-points) on 32 vCPUs (Intel Xeon), summing to 7.2 h.", "PBEsol+U single point, 2 runs (11 atoms, 8 k-points, spin-polarised): 23 s to 5.9 min each on 4 vCPUs (Intel Xeon).", "PBEsol+U search for the lowest filling of the orbitals (11 atoms, 8 k-points, spin-polarised, light settings): 4.3 min on 4 vCPUs (Intel Xeon).", "Together these used 232 vCPU-hours."]}}